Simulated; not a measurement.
{"formula": "CaPd3Cu2", "space_group": "P6/mmm", "property": "plasma frequency and Fermi velocity", "method": {"name": "r²SCAN", "program": "The DFT code and BoltzTraP2 26.3.1", "known_error": "In our tests on 28 metals, its plasma frequencies missed the measured ones by 13% in the median and were mostly too high, most of all in the magnets Fe and FeSn, at 1.7 and 2.6 times the measured."}, "notes": ["BoltzTraP2 interpolated the bands from 396 irreducible k-points. The sums over the Fermi surface are at 300 K, without spin–orbit coupling. The plasma frequency is Drude's, unscreened. All electrons are taken to have one mean free path λ, which isn't calculated. Correlations that make electrons heavier are left out."], "structure": {"cell": {"a": 5.346, "c": 4.073}, "sites": [["Ca", "1a", 0, 0, 0], ["Pd", "3g", 0.5, 0, 0.5], ["Cu", "2c", "1/3", "2/3", 0]], "relaxed_in": "r²SCAN", "starting_structure": "a calculated one from the Alexandria database"}, "values": {"plasma_frequency_eV": 4.43, "rms_fermi_velocity_1e5_m_per_s": 6.04, "resistivity_times_mean_free_path_1e-16_ohm_m2": 15.9, "lowest_plasma_frequency_eV": 4.2, "highest_plasma_frequency_eV": 4.86, "resistivity_times_mean_free_path_along_best_axis_1e-16_ohm_m2": 15.8, "resistivity_times_mean_free_path_along_worst_axis_1e-16_ohm_m2": 15.9}, "ground_state": {"method": "r²SCAN", "program": "dft", "energy_above_hull_meV_per_atom": 44, "magnetic_order": "none"}, "notes_on_the_results": {"notes": ["The plasma frequency is 4.20 eV in the ab plane and 4.86 along c, with a root mean square of 4.43. On their own k-mesh, these sums have 0.35 states per eV and atom at the Fermi level.", "The resistivity times λ is 15.9 × 10⁻¹⁶ Ω m² in the ab plane and 15.8 along c, with a harmonic mean of 15.9."]}, "run_times": {"this_property": ["r²SCAN single point with band energies, 4 runs (6 atoms, 640 k-points): from 7 s (bands at 84 k-points) to 26 s (bands at 320 k-points) on 4 vCPUs (AMD EPYC), summing to 53 s.", "r²SCAN single point with band energies (6 atoms, 640 k-points, bands at 396 k-points): 8 s on 16 vCPUs (AMD EPYC).", "BoltzTraP2, band interpolation and Boltzmann transport, 3 runs (6 atoms, 6 bands): from 8 s (171 irreducible k-points) to 10 s (396 irreducible k-points) on 4 vCPUs (AMD EPYC), summing to 28 s.", "Together these used 7.5 vCPU-minutes."]}}